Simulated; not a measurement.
{"formula": "KNaTe", "space_group": "Pnma", "property": "point defect", "of": {"defect": "K vacancy"}, "method": {"name": "r²SCAN+rVV10 supercell at one k-point, searched from several starting structures in PBEsol, corrected for its size, and set against HSE06's band edges", "program": "VASP 6.6.1, with our DFT code for the band edges and the permittivity, and pydefect 0.10.1 for the correction", "known_error": "This sort of defect wasn't checked systematically, but donors' levels deeper than 0.1 eV were 0.4 eV from measured ones on average, and anion vacancies' 0.6 eV, and localised holes were up to 0.8 eV too deep; formation energies were 0.5 eV off for Schottky and Frenkel pairs, nearly all in halides, and a like calculation of neutral oxygen vacancies was 0.8 eV off."}, "notes": ["The remaining notes are on the crystal's structure and ground state.", "The gap in r²SCAN+rVV10 is typically 20 to 30% too narrow, by our tests.", "With spin–orbit coupling a gap in r²SCAN+rVV10 is usually too narrow, so it needn't be nearer the real one than the gap without."], "caution": "Some of these results are doubtful; see the notes after them.", "values": {"host_band_gap_eV": 2.89, "stable_charges": [0, -1], "further_charges_may_be_stable": true, "transition_levels": [{"charges": "0/-1", "above_valence_band_eV": 0.68, "below_conduction_band_eV": 2.22, "kind": "hole localised at the defect"}], "formation_energy_with_fermi_level_at_valence_band_top_eV": {"0": 0.95, "-1": 1.63}, "formation_energy_with_fermi_level_in_mid_gap_eV": 0.18, "growth_for_these_energies": {"favours_the_defect": "most", "chemical_potentials_from_elements_at_0_K_eV": {"K": -1.88}, "in_equilibrium_with": ["solid Na₂Te from the Materials Project", "solid K₂Te₃ from the Materials Project"]}, "opposite_growth": {"chemical_potentials_from_elements_at_0_K_eV": {"K": 0.0}, "in_equilibrium_with": ["elemental K"], "adds_to_formation_energy_eV": 1.88}, "unpaired_electrons": {"0": 1, "-1": 0}, "capture_of_a_carrier": {"charge_before": 0, "captures": "electron", "zero_phonon_line_eV": 2.22, "relaxation_energy_eV": 0.47, "mean_phonon_energy_meV": 16, "huang_rhys_factor": 29.0, "classical_barrier_to_nonradiative_capture_eV": 1.62, "emission_peak_if_radiative_eV": 1.75, "emission_width_at_300_K_eV": 0.37}}, "structure": {"cell": {"a": 8.491, "b": 5.106, "c": 9.186}, "sites": [["K", "4c", 0.0113, 0.25, 0.1892], ["Na", "4c", 0.1473, 0.25, 0.5747], ["Te", "4c", 0.2767, 0.25, 0.8952]], "relaxed_in": "r²SCAN+rVV10", "starting_structure": "a measured one from the Crystallography Open Database"}, "ground_state": {"method": "r²SCAN+rVV10", "program": "our DFT code", "energy_above_hull_meV_per_atom": 0, "magnetic_order": "none"}, "notes_on_the_results": {"notes": ["Charges from +1 to −1 were calculated, in a supercell of 48 atoms whose images lie 12.5 Å apart. There, at one k-point, VASP relaxed five defect structures with PBEsol, and then, with r²SCAN+rVV10, the best at each charge that the defect held. A relaxation stops, often at its first step in the second functional, once it is predicted to gain under 4 meV more in the first or 8 meV in the second, and that gain is counted. One that runs out of steps may have up to 50 meV left. The size correction (after Kumagai and Oba) uses a static permittivity of 7.4 to 8.1 by axis.", "Aligned by the mean electrostatic potential, HSE06's valence-band top lies 0.27 eV below r²SCAN+rVV10's, and its conduction-band bottom 0.04 eV below r²SCAN+rVV10's, whose gap is 2.66 eV with the supercell's settings. These values leave out spin–orbit coupling, which narrows the ground state's gap by 0.20 eV. Unless it is said below, a deep level stays put while those edges move, so its depth changes by that edge's shift.", "At the level (0/−1) the hole is localised on a pair of Te that were 4.92 Å apart. Its energy is taken from the orbital that it empties, in the distorted cell with that orbital filled, since r²SCAN would spread it out, and moves with the valence-band top from r²SCAN to HSE06. It isn't known whether the defect can turn positive, since no starting structure put a second hole into the first one's distortion.", "At a charge of −1, its 5 nearest Te (at first 3.52 to 3.65 Å away) move about 0.15 Å outwards, and its 6 nearest Na (at first 3.61 to 4.00 Å away) move about 0.2 Å inwards. At a charge of 0 the defect has the localised hole. It is shared by two Te, which close from 4.92 to 4.51 Å and hold 56% and 25% of its orbital.", "At a charge of 0 the defect can capture an electron from the conduction-band bottom, which frees 2.22 eV. The atoms then move, by 4.4 amu^½ Å in mass-weighted distance, and give 0.47 eV to phonons, so the emission peaks at 1.75 eV. Of that relaxation, 0.21 eV is the correction for the cell's size, mostly for the ions' polarisation beyond it. The motion and its forces are only those within the cell. By the forces that set off that motion, the phonons' mean energy is 16 meV, and so the Huang–Rhys factor is 29. That makes the band 0.21 eV wide at half its height in the cold, and 0.37 eV at 300 K. The two states' parabolas cross 1.6 eV up, which is the classical barrier to capture without light. Any error in HSE06's gap passes into these energies. Stiff modes rule the phonons' mean energy, so the Huang–Rhys factor is a lower bound. In our tests in GaN, this method's emission peaks were 0.15 to 0.9 eV too low.", "With the Fermi level less than 1.26 eV below the conduction-band bottom its energy is below zero, so it would form until it had pushed the Fermi level back.", "HSE06 often makes so wide a gap too narrow, by a few tenths of an eV or, in the widest, by over 2 eV, so levels may lie further from one edge or both than is given, and one just inside the true gap may be missed. The edges' error also passes into the formation energies of charged states, and of those with a shallow or localised carrier.", "The remaining notes are on the crystal's structure and ground state.", "An estimate puts this formula's other structure higher. It rests on a stored DFT result in our DFT code's r²SCAN, shifted by a fit to the scale of our DFT code's r²SCAN+rVV10. Only the shift depends on a structure that a learned potential relaxed."]}, "run_times": {"this_property": ["Our DFT code, r²SCAN single point, 2 runs (12 atoms): 6 s (24 k-points) and 15 s (90 k-points) on 4 vCPUs (Intel Xeon).", "Our DFT code, r²SCAN single point with band energies (12 atoms, 24 k-points, bands at 54 k-points): 7 s on 16 vCPUs (Intel Xeon).", "Our DFT code, r²SCAN single point with band energies, 2 runs (12 atoms, bands at 4 k-points): 9 s (24 k-points) and 12 s (54 k-points) on 4 vCPUs (Intel Xeon).", "Our DFT code, HSE06 single point (12 atoms, 45 k-points): 58 s on 16 vCPUs (Intel Xeon).", "Our DFT code, r²SCAN DFPT Γ-point phonons, permittivity and Born charges with their ground state (12 atoms, 54 k-points, 360-point k-mesh for the field's response in a reduced basis): 7.0 min on 16 vCPUs (Intel Xeon).", "pydefect, finite-size charge corrections, 12 runs: 2 to 3 s each on 4 vCPUs (AMD EPYC), summing to 30 s.", "Its runs, timed or not, include those on the perfect crystal, and any on an element, but not those behind its hull of competing phases."]}}